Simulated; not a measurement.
{"material": "amorphous Zr₅₈Ta₃₀Nb₁₂ oxide", "nominal_atomic_percent": {"Nb": 3.74, "O": 68.85, "Ta": 9.35, "Zr": 18.07}, "how_its_cells_were_made": "The learned potential PET-MAD-S 1.6 cooled 6 melts of about 100 atoms (starting temperature 4000 to 4300 K) at 88 to 95 K/ps, with its pressure corrected to DFT's, to 45% of their starting temperature, and then to 300 K in a few ps. VASP, in r²SCAN+rVV10 without spin, then relaxed each glass's atoms and volume at 0 K. Springs kept the hot anions from pairing. So fast a quench leaves more disorder than a real glass has, and the composition may really crystallise or unmix.", "cell": "Number 3 of 6. One cell's values scatter about the glass's.", "atoms_in_the_cell": {"Nb": 4, "O": 71, "Ta": 10, "Zr": 18}, "structure": {"method": "A learned potential's quench, last relaxed in r²SCAN+rVV10 by our DFT code.", "cubic_cell_side_angstrom": 11.02, "positions_angstrom": {"Nb": [[2.2, 7.57, 6.62], [8.95, 1.98, 0.63], [3.84, 0.5, 1.63], [3.66, 1.42, 6.25]], "O": [[0.34, 1.67, 3.51], [6.46, 8.95, 6.98], [3.89, 5.35, 0.04], [6.59, 1.65, 8.63], [5.97, 10.24, 9.06], [3.03, 0.96, 7.91], [6.4, 3.9, 7.15], [7.27, 10.7, 4.95], [9.97, 3.75, 7.59], [8.11, 1.54, 6.59], [2.56, 0.49, 5.1], [6.55, 2.65, 4.36], [3.06, 5.97, 6.16], [9.23, 8.57, 6.05], [1.69, 4.05, 10.91], [9.85, 0.05, 0.99], [3.97, 3.29, 6.2], [2.77, 7.17, 8.74], [10.8, 2.35, 0.92], [8.83, 10.24, 8.08], [1.67, 4.27, 8.41], [7.71, 4.82, 9.23], [5.25, 0.58, 6.34], [0.92, 9.84, 9.13], [3.98, 1.42, 10.43], [8.16, 1.6, 2.62], [3.52, 8.84, 6.81], [2.18, 10.86, 0.41], [9.67, 6.88, 1.08], [5.65, 3.66, 0.4], [7.26, 6.22, 0.33], [9.98, 8.35, 9.89], [9.69, 10.99, 4.61], [1.4, 6.56, 10.78], [3.48, 9.61, 9.52], [3.35, 8.32, 1.04], [9.23, 8.74, 2.85], [7.37, 7.77, 4.38], [4.73, 4.34, 2.82], [3.44, 6.95, 3.52], [10.12, 4.67, 11.0], [10.6, 5.62, 8.94], [0.42, 1.84, 6.02], [0.96, 10.26, 3.37], [5.22, 10.53, 0.61], [10.91, 4.48, 3.11], [5.31, 7.45, 10.06], [7.62, 8.74, 0.8], [1.64, 7.94, 4.91], [0.72, 8.97, 1.11], [4.3, 4.78, 8.71], [2.44, 1.89, 1.78], [5.01, 1.86, 2.11], [8.52, 5.53, 6.18], [9.17, 2.39, 9.72], [8.16, 3.54, 1.09], [3.58, 10.25, 2.87], [9.26, 3.04, 4.8], [0.95, 1.61, 9.56], [0.27, 5.28, 5.61], [5.75, 5.86, 5.43], [5.72, 6.62, 7.71], [7.27, 1.03, 0.13], [0.89, 6.9, 2.7], [5.85, 7.54, 2.28], [2.29, 4.84, 2.23], [8.87, 7.24, 8.02], [2.01, 3.72, 4.57], [0.34, 7.42, 7.3], [7.16, 5.29, 2.93], [0.32, 10.02, 6.6]], "Ta": [[2.57, 5.38, 9.6], [10.16, 5.67, 7.07], [8.57, 9.37, 4.51], [0.59, 0.18, 5.16], [10.17, 8.99, 7.97], [2.19, 0.28, 9.49], [5.77, 0.8, 10.12], [0.19, 3.25, 4.57], [8.07, 1.63, 4.55], [4.88, 4.83, 6.86]], "Zr": [[0.67, 0.69, 1.76], [2.08, 8.56, 2.79], [7.0, 10.95, 7.25], [5.89, 5.27, 10.23], [8.08, 3.1, 8.02], [7.29, 7.11, 6.42], [2.02, 8.47, 10.55], [6.6, 3.31, 2.37], [5.51, 8.55, 0.63], [9.69, 9.08, 0.76], [5.24, 6.1, 3.53], [1.85, 5.7, 4.11], [4.87, 8.5, 8.3], [7.91, 7.03, 2.21], [0.48, 5.34, 1.34], [9.07, 6.23, 10.14], [0.06, 3.49, 9.56], [3.54, 3.65, 1.25]]}}, "density": {"method": "The volume that VASP's r²SCAN+rVV10 gave after the learned potential's quench.", "known_error": "It was 4% from the measured density (root mean square) in 45 oxide glasses and dense films.", "g_per_cm3": 6.15}, "thermal_conductivity": {"method": "Calculated by the harmonic theory of Allen and Feldman, in r²SCAN+rVV10 without spin, by our plane-wave PAW DFT code. That relaxed the cell's atoms again at its volume, to 0.003 eV/Å, and found its force constants by perturbation theory, at 500 eV and Γ. They were interpolated to 4×4×4 wavevectors, with the long-ranged forces of the Born charges. A mode's diffusivity sums its couplings to the others by the heat flux, and we gave that sum's delta function a Gaussian's standard deviation of 1.1 meV, which is four spacings of the lower half of the modes. The modes have Bose–Einstein statistics, and the structure is frozen at every temperature. Anharmonicity, the long free paths of sound waves, any electrons' heat and a film's interfaces are left out.", "known_error": "It usually reads low, and it failed its check on films. For about 55 bulk oxide glasses at room temperature, it gave a median 0.8 of the measured value, and 0.65 to 1.1 for eight in ten. About a quarter of those were measured as diffusivities, which we multiplied by our own heat capacities. For 19 oxide and nitride films the median was 0.8 too, but that range was 0.5 to 1.6, and it predicted the changes between one laboratory's films no better than assuming none. In–Zn and In–Ga–Zn oxides read 0.45 to 0.75, and no oxide of Hf or Zr could be checked. Other temperatures are nearly unchecked, and the cold values can be much lower still, as Si₃N₄'s was at 100 K.", "at_300_k_w_per_m_k": 0.896, "along_x_y_and_z_at_300_k_w_per_m_k": [0.965, 0.884, 0.84], "by_temperature_w_per_m_k": {"100 K": 0.432, "150 K": 0.609, "200 K": 0.738, "250 K": 0.83, "300 K": 0.896, "400 K": 0.981, "500 K": 1.03, "600 K": 1.06}}, "dielectric_response": {"method": "Perturbation theory in r²SCAN+rVV10 by our DFT code, on a shifted 2×2×2 mesh, with the ions' part from the harmonic modes at Γ. One soft mode can dominate that part in a cell.", "known_error": "These weren't themselves checked against measurements. In 356 oxide cells both constants were a median 2% above those of a method in VASP, whose static constant erred by about 25% against measured oxides. That one was 1.6 to 1.8 times too high for five of nine films with much La or Zr, and only 0.4 to 0.6 of the four highest measured constants, those of Nb₂O₅, SrTa₂O₆, LaLuO₃ and a bismuth borate.", "electronic_dielectric_constant": 4.58, "static_dielectric_constant": 23.2, "mean_born_charges_e": {"Nb": 5.67, "O": -2.53, "Ta": 6.05, "Zr": 5.34}}, "run_times": ["r²SCAN+rVV10 relaxation, perturbation theory with a field and Allen–Feldman sums in our DFT code (103 atoms): 662 s on 16 vCPUs (AMD EPYC)."]}